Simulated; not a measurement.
{"material": "amorphous Zr₅₇Ti₂₆Hf₁₂Nb₅ oxide", "family": "amorphous high-κ oxides", "design": {"base": "Zr", "second": "Nb", "second_percent": 5, "third": "Hf", "third_percent": 12, "fourth": "Ti", "fourth_percent": 26, "nitrogen": 0}, "nominal_atomic_percent": {"Hf": 3.97, "Nb": 1.65, "O": 66.94, "Ti": 8.6, "Zr": 18.84}, "method": "One cell of this glass, which learned potentials quenched from the melt and DFT then relaxed. One cell's values scatter about the glass's. Springs kept the hot anions from pairing. So fast a quench leaves more disorder than a real glass has, and the composition may really crystallise or unmix. VASP then calculated the cells in r²SCAN+rVV10 at one k-point, without spin. A cell counts as relaxed if no force is over 0.15 eV/Å. A learned potential proposes how the ions follow a strain or a field, and directions in which it slides are pinned. That can leave one cell's modulus a fifth too high. The moduli are Voigt's averages, an upper bound. Neighbours are counted within 1.32 times the cation's usual distance to its three nearest anions, and their means are over the cations. The mean bond length averages each kind of bond's median. The formation energy is from the elements' crystals and molecules, whose runs had their own cutoff and k-meshes, with no correction. The electrons' responses are plain r²SCAN's. The spectrum is of independent electrons on a finer mesh, with the empty bands raised by HSE06's shift. Tauc's line is fitted where α is 30,000 to 200,000 per cm, and no gap is given where it ends well below the cells' lowest transitions. The index is at 633 nm, from ε∞ in a finite field, with that spectrum's dispersion.", "check_against_measurements": {"summary": "Against measurements on dense films and bulk glasses of oxides and oxynitrides, this method's mean error, and its root-mean-square error in a change, were: density 1% low and 5% (45 cases); Young's modulus 18% low and 21% (29 cases); index 1% high and 3% (34 cases); dielectric constant κ 3% low and 37% (76 cases); Tauc gap 13% low and 23% (31 cases, and 1 with no value). Over amorphous materials of all sorts, they were 1% high and 2% for 50 bond lengths, and 1% high and 13% for 53 coordination numbers. No formation energy or thermal conductivity was compared.", "properties": {"density": {"bar": "met", "least_change_taken_as_resolved": "12%"}, "Young's modulus": {"bar": "missed, with an error in a change of 21% (23% among films), against a bar of 11% and 64% for predicting no change", "least_change_taken_as_resolved": "26%"}, "refractive index": {"bar": "missed, with an error in a change of 4.1% among films, against a bar of 3.5% and 19% for predicting no change", "least_change_taken_as_resolved": "7%"}, "dielectric constant κ": {"bar": "missed, with an error in a change of 37% (45% among films), against a bar of 15% and 90% for predicting no change", "least_change_taken_as_resolved": "57%"}, "Tauc gap": {"bar": "missed, with an error in a change of 23%, against a bar of 9% and 39% for predicting no change", "least_change_taken_as_resolved": "26%"}, "mean bond length": {"bar": "missed, with an error in a change of 2.7% among films, against a bar of 2% and 22% for predicting no change", "least_change_taken_as_resolved": "4%"}, "mean coordination number": {"bar": "missed, with an error in a change of 13% (15% among films), against a bar of 10% and 69% for predicting no change", "least_change_taken_as_resolved": "17%"}}}, "known_limit": "In the comparison with measurements, five of nine films with much La or Zr had a calculated κ of 1.6 to 1.8 times the measured one, though two of LaLuO₃ had a third too little. So a rise in κ that comes from adding either may not be real.", "atoms_in_the_cell": {"Hf": 4, "O": 64, "Ti": 9, "Zr": 19}, "density_g_per_cm3": 5.418, "youngs_modulus_gpa": 119.016, "mean_coordination": 6.188, "mean_bond_length_angstrom": 2.078, "formation_energy_ev_per_atom": -3.559, "bulk_modulus_gpa": 102.808, "shear_modulus_gpa": 45.528, "failures": [], "structure_from_the_learned_potential": {"cubic_cell_side_angstrom": 10.63, "positions_angstrom": {"Hf": [[6.455, 6.015, 8.42], [7.706, 4.888, 3.134], [10.326, 9.369, 7.41], [0.094, 6.192, 1.52]], "O": [[6.92, 6.737, 2.197], [6.702, 3.293, 4.35], [8.969, 5.38, 1.587], [6.676, 4.5, 7.01], [3.569, 0.88, 3.348], [7.784, 1.593, 2.63], [4.921, 2.31, 6.418], [5.83, 8.292, 4.713], [1.288, 9.082, 4.968], [5.011, 8.409, 1.383], [1.846, 9.547, 7.637], [3.389, 7.983, 6.007], [9.252, 3.119, 8.742], [2.604, 1.616, 8.203], [3.01, 0.86, 0.5], [3.663, 4.673, 6.807], [8.961, 6.224, 4.255], [1.457, 10.421, 2.656], [8.282, 6.169, 9.263], [8.908, 9.189, 8.787], [8.725, 0.754, 9.984], [10.304, 0.775, 7.612], [7.755, 1.788, 6.4], [4.695, 7.068, 7.835], [6.346, 1.209, 8.485], [4.463, 10.21, 6.278], [2.847, 6.436, 9.351], [1.744, 4.877, 1.18], [8.211, 9.085, 3.533], [3.463, 6.04, 4.251], [7.589, 9.373, 0.471], [2.767, 8.96, 0.198], [9.386, 5.323, 6.789], [0.55, 10.439, 9.916], [6.437, 3.741, 1.883], [6.48, 8.053, 9.411], [6.396, 0.672, 4.509], [5.486, 0.385, 1.83], [6.314, 4.024, 9.44], [9.578, 10.346, 1.79], [9.423, 8.866, 5.706], [1.001, 5.554, 3.433], [0.074, 5.666, 10.145], [3.977, 3.047, 1.801], [9.671, 7.854, 0.603], [0.59, 7.832, 2.831], [0.212, 7.489, 8.033], [6.709, 9.724, 7.027], [4.535, 9.697, 9.105], [3.312, 8.391, 3.289], [1.148, 4.926, 7.837], [1.587, 2.66, 2.549], [0.955, 2.663, 10.214], [6.225, 5.797, 4.349], [10.284, 0.869, 4.298], [1.242, 6.535, 5.732], [4.019, 3.345, 4.289], [1.376, 3.477, 5.339], [9.254, 3.704, 4.114], [4.194, 5.614, 1.881], [3.44, 3.558, 10.135], [5.622, 6.162, 10.395], [6.941, 7.222, 6.778], [2.237, 0.936, 5.537]], "Ti": [[6.031, 0.792, 6.309], [2.665, 9.772, 6.03], [1.911, 7.348, 4.173], [5.326, 8.424, 6.484], [10.193, 1.608, 9.197], [1.713, 1.222, 3.7], [2.379, 2.489, 0.794], [9.672, 9.735, 0.082], [10.019, 5.957, 8.374]], "Zr": [[7.041, 10.028, 9.065], [10.591, 4.92, 5.24], [2.682, 6.393, 7.252], [8.481, 1.912, 4.505], [3.563, 9.928, 1.93], [4.978, 7.087, 3.059], [7.696, 7.226, 0.39], [1.785, 4.697, 9.733], [2.789, 4.498, 3.024], [10.306, 9.544, 3.611], [2.843, 2.645, 6.549], [2.671, 10.539, 9.322], [7.386, 2.901, 8.157], [5.329, 4.377, 5.497], [4.351, 7.867, 10.066], [7.884, 7.652, 5.058], [5.136, 4.296, 0.476], [7.375, 10.357, 2.233], [5.398, 2.102, 3.079]]}}, "structure_relaxed_by_dft": {"cubic_cell_side_angstrom": 10.614, "positions_angstrom": {"Hf": [[6.43, 6.006, 8.409], [7.703, 4.875, 3.122], [10.334, 9.331, 7.399], [0.098, 6.198, 1.517]], "O": [[6.904, 6.721, 2.186], [6.71, 3.297, 4.351], [8.956, 5.386, 1.574], [6.668, 4.48, 7.009], [3.556, 0.881, 3.371], [7.764, 1.581, 2.623], [4.903, 2.311, 6.409], [5.803, 8.288, 4.7], [1.274, 9.084, 4.973], [5.01, 8.408, 1.393], [1.855, 9.529, 7.633], [3.372, 7.976, 5.985], [9.271, 3.127, 8.71], [2.588, 1.623, 8.2], [3.024, 0.857, 0.495], [3.665, 4.692, 6.797], [8.962, 6.215, 4.234], [1.443, 10.417, 2.65], [8.266, 6.158, 9.226], [8.913, 9.16, 8.768], [8.717, 0.757, 9.938], [10.298, 0.754, 7.588], [7.747, 1.797, 6.402], [4.663, 7.082, 7.845], [6.329, 1.195, 8.456], [4.453, 10.202, 6.275], [2.828, 6.421, 9.361], [1.744, 4.887, 1.183], [8.193, 9.051, 3.53], [3.46, 6.037, 4.253], [7.576, 9.359, 0.461], [2.763, 8.941, 0.199], [9.371, 5.313, 6.768], [0.558, 10.423, 9.91], [6.427, 3.731, 1.888], [6.481, 8.019, 9.385], [6.401, 0.675, 4.513], [5.459, 0.39, 1.838], [6.307, 4.02, 9.437], [9.543, 10.323, 1.788], [9.403, 8.823, 5.71], [0.996, 5.559, 3.42], [0.05, 5.643, 10.124], [3.97, 3.034, 1.799], [9.667, 7.848, 0.588], [0.589, 7.833, 2.826], [0.266, 7.448, 8.009], [6.7, 9.7, 7.004], [4.549, 9.688, 9.102], [3.295, 8.386, 3.292], [1.162, 4.891, 7.814], [1.59, 2.653, 2.547], [0.951, 2.648, 10.21], [6.241, 5.803, 4.342], [10.259, 0.861, 4.305], [1.233, 6.529, 5.715], [4.034, 3.353, 4.283], [1.402, 3.486, 5.276], [9.251, 3.694, 4.08], [4.188, 5.597, 1.887], [3.432, 3.559, 10.119], [5.619, 6.154, 10.387], [6.884, 7.192, 6.756], [2.219, 0.949, 5.556]], "Ti": [[6.017, 0.791, 6.316], [2.656, 9.776, 6.015], [1.917, 7.336, 4.174], [5.299, 8.405, 6.465], [10.196, 1.61, 9.162], [1.7, 1.223, 3.713], [2.377, 2.477, 0.802], [9.662, 9.727, 0.075], [9.992, 5.936, 8.354]], "Zr": [[7.028, 9.997, 9.045], [10.572, 4.913, 5.203], [2.656, 6.406, 7.264], [8.46, 1.908, 4.501], [3.548, 9.922, 1.938], [4.97, 7.08, 3.055], [7.688, 7.21, 0.386], [1.762, 4.676, 9.727], [2.775, 4.486, 3.031], [10.283, 9.527, 3.606], [2.843, 2.674, 6.553], [2.678, 10.525, 9.308], [7.384, 2.889, 8.163], [5.334, 4.391, 5.49], [4.344, 7.85, 10.055], [7.865, 7.628, 5.048], [5.122, 4.287, 0.48], [7.346, 10.328, 2.236], [5.396, 2.106, 3.077]]}}, "run_times": ["melt and quench on the learned potential PET-MAD-S 1.6 (with VASP's single points, to correct its pressure), 6 runs (96 to 103 atoms): 8,400 to 9,847 s each on 4 vCPUs (AMD EPYC).", "r²SCAN+rVV10 relaxation in VASP, 6 runs (96 to 103 atoms): 528 to 1,760 s each on 16 vCPUs (AMD EPYC, Intel Xeon).", "r²SCAN response to a field in VASP, 4 runs (100 to 103 atoms): 1,987 to 2,936 s each on 16 vCPUs (AMD EPYC).", "r²SCAN+rVV10 force constants in VASP, 4 runs (100 to 103 atoms): 519 to 1,004 s each on 16 vCPUs (AMD EPYC, Intel Xeon).", "r²SCAN+rVV10 elastic constants in VASP, 6 runs (96 to 103 atoms): 1,466 to 2,176 s each on 16 vCPUs (AMD EPYC).", "HSE06 levels in VASP, 4 runs (100 to 103 atoms): 310 to 369 s each on 16 vCPUs (AMD EPYC).", "r²SCAN optical spectrum in VASP, 4 runs (100 to 103 atoms): 719 to 1,285 s each on 16 vCPUs (AMD EPYC)."]}